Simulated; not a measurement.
{"formula": "Ba5Pt2O9", "space_group": "P321", "property": "point defect", "of": {"defect": "Cl on O's site", "site": ["O", "6g", 0.1754, 0.4897, 0.0251]}, "method": {"name": "DD-RSH-CAM supercell at one k-point, with the atoms held where r²SCAN left them after a search in PBEsol, and corrected for its size", "program": "VASP 6.6.1, with our DFT code for the band gap and the permittivities, and pydefect 0.10.1 for the correction", "known_error": "Seventeen donors' levels were 0.19 eV from measured ones on average, but the six deeper than 0.1 eV were 0.4 off and the worst 1.7."}, "notes": ["Only the nearest neighbours are listed, so longer bonds may be left out.", "The remaining notes are on the crystal's structure and ground state.", "In our tests on compounds of Rh, Ir, Pd, Pt or Au with oxygen or a halogen, the gap in r²SCAN was typically 30 to 50% narrower than HSE06's, which may itself be too wide.", "With spin–orbit coupling a gap in r²SCAN is usually too narrow, so it needn't be nearer the real one than the gap without."], "caution": "The crystal's structure or ground state is in some doubt; see the notes after the results.", "values": {"host_band_gap_eV": 5.04, "stable_charges": [1, 0, -1], "transition_levels": [{"charges": "+1/0", "above_valence_band_eV": 2.29, "below_conduction_band_eV": 2.76}, {"charges": "0/-1", "above_valence_band_eV": 2.66, "below_conduction_band_eV": 2.38}]}, "structure": {"cell": {"a": 10.188, "c": 8.926}, "sites": [["Ba", "1a", 0, 0, 0], ["Ba", "2d", "1/3", "2/3", 0.2466], ["Ba", "3e", 0.6339, 0, 0], ["Ba", "3f", 0.6697, 0, 0.5], ["Ba", "6g", 0.0313, 0.3347, 0.7361], ["Pt", "2c", 0, 0, 0.3458], ["Pt", "2d", "1/3", "2/3", 0.5912], ["Pt", "2d", "1/3", "2/3", 0.9001], ["O", "3f", 0.1484, 0, 0.5], ["O", "6g", 0.0069, 0.8329, 0.2215], ["O", "6g", 0.1718, 0.6497, 0.7458], ["O", "6g", 0.1754, 0.4897, 0.0251], ["O", "6g", 0.1764, 0.4938, 0.4664]], "relaxed_in": "r²SCAN", "starting_structure": "a calculated one from the Materials Project"}, "ground_state": {"method": "r²SCAN", "program": "our DFT code", "energy_above_hull_meV_per_atom": 0, "magnetic_order": "none"}, "notes_on_the_results": {"notes": ["Charges from +1 to −1 were calculated, in a supercell of 96 atoms whose images lie 10.2 Å apart. There, at one mean-value k-point, away from Γ, VASP relaxed 13 defect structures with PBEsol, and then, with r²SCAN, the best at each charge that the defect held. A relaxation stops, often at its first step in the second functional, once it is predicted to gain under 4 meV more in the first or 8 meV in the second, and that gain is counted. One that runs out of steps may have up to 50 meV left. The size correction (after Kumagai and Oba) uses a static permittivity of 16.1 to 19.2 by axis. Of three sites it is on the one that is lowest at a charge of +1, by 0.19 and 1.12 eV in PBEsol. Its other charges were started only there, and on another site its levels may differ. Of the five sites that O has, only three were calculated.", "VASP then ran DD-RSH-CAM on three of the defect's structures and on the perfect cell, with the atoms held. Those are the states that were stable in r²SCAN or might become so, and the hybrid hasn't tested any other charge. The valence-band top is the perfect cell's highest level, moved by r²SCAN's step from its k-point to the true top, and the gap of 5.0 eV is DD-RSH-CAM's by our DFT code. These values leave out spin–orbit coupling, which narrows the ground state's gap by 0.12 eV. DD-RSH-CAM's share of exact exchange falls from 100% at short range to 22% at long range, which is the inverse of the crystal's electronic permittivity, and is half way between at 0.4 Å. Where a band edge is made of d levels whose shell isn't full, DD-RSH-CAM's gap can be far too wide: by 1 to 3 eV in the monoxides from MnO to NiO (Liu et al., 2020, J. Phys.: Condens. Matter 32, 015502). In our tests it is 0.7 eV too wide in TiO₂, whose shell is empty, and in LiCoO₂, whose cobalt has no moment, it is 6.5 eV where HSE06 gives 4.2.", "As the Fermi level rises through the gap, the defect's charge goes from +1 to 0, then −1. (+1/0) lies 2.29 eV above the valence-band top and 2.76 eV below the conduction-band bottom. (0/−1) lies 2.66 eV above the valence-band top and 2.38 eV below the conduction-band bottom.", "Counting from the valence-band top, the study from r²SCAN's energies, in HSE06's gap of 3.7 eV, has (+1/0) at 1.61 eV; (0/−1) at 1.90 eV. That puts (+1/0) 2.06 eV and (0/−1) 1.78 eV below HSE06's conduction-band bottom.", "At a charge of +1, it has 1 Pt at 2.36 Å, 1 O at 2.87 Å and 5 Ba at 2.96 to 3.11 Å, where O had 1 Pt at 2.05 Å and 5 Ba at 2.62 to 3.00 Å, and lies 0.3 Å off the site. At a charge of 0, with one unpaired electron and 86% of the atoms' spin on one Pt and one O, it has 1 Pt at 2.72 Å, 3 O at 2.81 to 3.29 Å and 6 Ba at 2.90 to 3.55 Å, where O had 1 Pt at 2.05 Å, 5 Ba at 2.62 to 3.00 Å and 1 O at 2.98 Å, and lies 0.6 Å off the site. At a charge of −1, it has 2 O at 2.79 to 3.09 Å, 5 Ba at 2.85 to 3.18 Å and 1 Pt at 3.04 Å, where O had 1 Pt at 2.05 Å and 5 Ba at 2.62 to 3.00 Å (of which 1 Ba is now 3.51 Å away), and lies 1.0 Å off the site.", "The remaining notes are on the crystal's structure and ground state.", "The ground state's band edges weren't searched for again with spin–orbit coupling, so its gap with that may be too wide."]}, "run_times": {"this_property": ["Our DFT code, r²SCAN DFPT permittivity and Born charges with their ground state (48 atoms, 3×3×3 k-mesh, further k-points of its own for the field's response): 45 s on 16 vCPUs (AMD EPYC).", "Our DFT code, RPA@r²SCAN dielectric matrix at one q-point with its ground state (48 atoms, 1 k-point, 3,347 empty bands, 100 eV screening cutoff): 3.2 min on 16 vCPUs (AMD EPYC).", "Our DFT code, DD-RSH-CAM single point (48 atoms, 18 k-points): 6.7 min on 32 vCPUs (AMD EPYC).", "Our DFT code, DD-RSH-CAM's screened stand-in single point with band energies (48 atoms, 18 k-points, bands at 1 k-point): 7.5 min on 32 vCPUs (AMD EPYC).", "Our DFT code, r²SCAN single point (48 atoms, 18 k-points): 55 s on 4 vCPUs (AMD EPYC).", "Our DFT code, HSE06 single point with band energies (48 atoms, 18 k-points, bands at 1 k-point): 6.2 min on 32 vCPUs (AMD EPYC).", "Our DFT code, r²SCAN single point with band energies (48 atoms, 36 k-points, bands at 4 k-points): 20 s on 16 vCPUs (AMD EPYC).", "Our DFT code, r²SCAN DFPT Γ-point phonons, permittivity and Born charges with their ground state (48 atoms, 3×3×3 k-mesh, further k-points of its own for the field's response): 7.3 min on 16 vCPUs (AMD EPYC).", "pydefect, finite-size charge corrections, 14 runs: 2 to 4 s each on 4 vCPUs, summing to 38 s.", "Its runs, timed or not, include those on the perfect crystal, and the semilocal search for the defect's structures."]}}